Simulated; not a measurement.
{"formula": "Ni5O6", "space_group": "C2/m", "property": "dielectric response", "method": {"name": "r²SCAN+U (U = 2.4 eV on Ni) finite displacements for the vibrations and the Born charges, by forces and Berry phases, and HSE06 perturbation theory for the electronic permittivity, at 0 K, in its magnetic order and averaged over that order's domains", "program": "dft", "known_error": "In our tests of this method on magnetic insulators in which HSE06 gave a value, most of them with a U, the electronic permittivity was typically 5% from the measured one (12 crystals, whose mean errors reached 10%), and the static one typically 7% (15, many measured at room temperature, whose mean errors reached 21%)."}, "notes": ["Perturbation theory here doesn't take r²SCAN with spin, so the electronic permittivity is HSE06's, on the same structure.", "The indices and the reflectance, at normal incidence, hold well below the gap and above the vibrations, and the polarisability is by Clausius and Mossotti's relation. A single permittivity is a mean over directions, and the single index and the reflectance follow from the mean electronic permittivity. The principal indices are listed lowest first, and the birefringence is their spread.", "Tensors have x along a and y in the plane of a and b, and a Born tensor is that of the atom at its site's listed position, with a row for each direction of the field. An element's sites are numbered in the structure's order.", "The listed frequencies are harmonic, at Γ and transverse, with each degenerate set given once. Stability away from Γ wasn't calculated.", "The remaining notes are on the crystal's structure and ground state.", "In our tests on oxides of divalent Mn or Ni, the gap in r²SCAN with a U was mostly too narrow, by up to 1.8 eV.", "r²SCAN+U can choose the wrong magnetic order, or give one to a crystal that really has none."], "caution": "Some of these results are doubtful; see the notes after them.", "values": {"static_permittivity": 12.0, "electronic_permittivity": 6.57, "ionic_permittivity": 5.44, "refractive_index": 2.56, "principal_refractive_indices": [2.366, 2.597, 2.714], "birefringence": 0.347, "reflectance_below_the_gap": 0.192, "electronic_polarisability_Å3_per_formula_unit": 16.4, "static_permittivity_tensor": [[13.3, 0, -0.5], [0, 11.8, 0], [-0.5, 0, 10.9]], "electronic_permittivity_tensor": [[6.27, 0, 0.56], [0, 7.36, 0], [0.56, 0, 6.07]], "born_charges_e": [{"site": "Ni1", "mean": 2.24, "tensor": [[2.03, 0, -0.34], [0, 3.51, 0], [-0.11, 0, 1.2]]}, {"site": "Ni2", "mean": 2.28, "tensor": [[2.61, 0, -0.14], [0, 2.65, 0], [0.19, 0, 1.57]]}, {"site": "Ni3", "mean": 2.31, "tensor": [[2.27, 0, 0.31], [0, 1.57, 0], [0.23, 0, 3.1]]}, {"site": "O1", "mean": -1.61, "tensor": [[-1.74, 0, -0.45], [0, -1.5, 0], [-0.61, 0, -1.58]]}, {"site": "O2", "mean": -2.05, "tensor": [[-2.08, 0.01, 0.22], [0.03, -2.23, 0.3], [0.12, 0.02, -1.85]]}], "infrared_active_frequencies_cm-1": [179, 208, 215, 266, 281, 306, 334, 392, 412, 438, 466, 487, 533, 555, 567], "permittivity_that_each_adds": [0.11, 0.11, 0.13, 0.02, 0.36, 0.53, 2.13, 0.01, 0.02, 0.19, 0.28, 0.05, 0.85, 0.53, 0.11], "other_optical_frequencies_cm-1": [188, 220, 221, 247, 293, 322, 354, 399, 402, 455, 483, 497, 533, 553, 562], "highest_polar_longitudinal_frequency_cm-1": 642}, "structure": {"cell": {"a": 5.126, "b": 8.653, "c": 5.108, "beta": 111.01}, "sites": [["Ni", "2a", 0, 0, 0], ["Ni", "4g", 0, 0.3393, 0], ["Ni", "4h", 0, 0.1694, 0.5], ["O", "4i", 0.2571, 0, 0.7788], ["O", "8j", 0.2215, 0.1848, 0.2335]], "relaxed_in": "r²SCAN+U (U = 2.4 eV on Ni)", "starting_structure": "a calculated one from the Materials Project"}, "ground_state": {"method": "r²SCAN+U", "program": "dft", "energy_above_hull_meV_per_atom": 55, "magnetic_order": "ferrimagnetic", "kind_of_order_is_decided_in_this_method": false}, "notes_on_the_results": {"notes": ["Of the 5.44 that the ions add to the mean permittivity, 2.13 comes from the vibration at 334 cm⁻¹ (kinetic energy 75% O and 25% Ni), 0.85 from that at 533 cm⁻¹ (79% O and 21% Ni) and 0.53 from that at 555 cm⁻¹ (65% O and 35% Ni). The lowest vibration that adds 0.1 or more is at 179 cm⁻¹ (97% Ni), and adds 0.11. The polar vibrations' mean frequency, weighted by what each adds and taken over inverse squares, is 343 cm⁻¹.", "The lowest optical vibration's kinetic energy is 97% Ni, and the highest one's 89% O and 11% Ni.", "Where the gap without exact exchange is narrow or closed, as it is here, HSE06's electronic permittivity can be far off.", "Whether it has a gap depends on its magnetic state, since it is a metal in at least one other that was tried.", "The structure's symmetry forbids piezoelectricity.", "For comparison, the crystal was relaxed again and calculated wholly in PBEsol, with a U of 6.2 eV on Ni. Its volume there is 0.4% larger. That gives a mean electronic permittivity of 11.67 and a static one of 17.0, with the lowest vibration at 176 cm⁻¹. That relaxation, and any run in PBEsol with phonons or Berry phases, count in this record's times, but not in its values.", "The remaining notes are on the crystal's structure and ground state.", "The magnetic order is undecided, since most of the net moment is that of Ni spins, alone or in chains or layers, on which the other spins' couplings largely cancel, and no order was obtained that differs only in that these alternate."]}, "run_times": {"this_property": ["r²SCAN+U finite-difference Γ-point phonons with their ground state (11 atoms, 360 k-points, spin-polarised): 31 min on 16 vCPUs (AMD EPYC).", "r²SCAN+U single point with Berry-phase polarisation, 39 runs (11 atoms, 8×8×8 k-mesh, spin-polarised): 74 s to 3.0 min each on 16 vCPUs (AMD EPYC), summing to 86 min.", "HSE06 single point (11 atoms, 84 k-points, spin-polarised): 3.9 min on 16 vCPUs (AMD EPYC).", "HSE06 DFPT permittivity and Born charges with their ground state (11 atoms, 84 k-points, spin-polarised): 49 min on 16 vCPUs (AMD EPYC).", "PBEsol+U single point, 5 runs (11 atoms, spin-polarised): from 11 s (60 k-points, light settings) to 37 s (360 k-points) on 4 vCPUs (AMD EPYC), summing to 91 s.", "PBEsol+U single point (11 atoms, 8×8×8 k-mesh, spin-polarised): 19 s on 16 vCPUs (AMD EPYC).", "PBEsol+U search for the lowest filling of the orbitals, 2 runs (11 atoms, 3×3×3 k-mesh, spin-polarised, light settings): 9 to 11 s each on 4 vCPUs (AMD EPYC).", "PBEsol+U relaxation (11 atoms, 192 k-points, spin-polarised, 7 steps): 20 s on 16 vCPUs (AMD EPYC).", "PBEsol+U single point with band energies, 2 runs (11 atoms, 360 k-points, spin-polarised): 14 s (bands at 50 k-points) and 30 s (bands at 369 k-points) on 16 vCPUs (AMD EPYC).", "PBEsol+U single point with band energies (11 atoms, 360 k-points, bands at 10 k-points, spin-polarised): 31 s on 4 vCPUs (AMD EPYC).", "PBEsol+U DFPT Γ-point phonons, permittivity and Born charges with their ground state (11 atoms, 360 k-points, 1,440-point k-mesh for the field's response in a reduced basis, spin-polarised): 23 min on 32 vCPUs (AMD EPYC).", "Together these used 58 vCPU-hours."]}}